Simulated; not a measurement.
{"subject": "Segregation of Cu in place of Al to the Σ9 (221)[1-10] symmetric tilt boundary of NiAl (CsCl type)", "series": ["Guests in place of Al at the Σ9 (221)[1-10] symmetric tilt boundary of NiAl (CsCl type), in which the guest changes", "Cu in place of Al at the grain boundaries of NiAl (CsCl type), in which the boundary changes"], "method": "Plane-wave PAW r²SCAN, at a cutoff of 480 eV, with no spin–orbit coupling, zero-point energy or entropy. The periodic cell has 168 sites and one guest for every 0.74 nm² of the boundary, 8.6 Å from its images. Its size is fixed, and its second boundary, whose atoms are held, is 13.9 Å away. The learned potential PET-MAD proposed forms at the boundary from 54 starts. r²SCAN relaxed 6 of those forms, mostly the likeliest to be lowest. The perfect crystal, in a cell of 128 sites, was searched likewise. Throughout, the perfect crystal included, the guest replaces one Al atom. It may prefer another sort of site, which isn't compared here. A guest beside a vacancy wasn't tried, and a large one may lie lower there. Relaxations ran to 0.015 eV/Å, looser than the program's default, on 5 k-points with a Gaussian smearing of 0.25 eV. Each energy is a single point on 30 k-points, at a smearing of 0.15 eV, with a search for lower electronic states, extrapolated to no smearing. In those the program solves a few k-points and interpolates to the rest, which isn't its default, and the search's trials take a coarser mesh. The other cells' meshes are about as dense. The other methods are such single points on r²SCAN's lowest structures, scaled to their own volume of NiAl: PBEsol (360 eV, lengths × 0.9993) and RPBE (360 eV, lengths × 1.0186). Neighbours are an element's atoms up to 1.25 times as far as its nearest. A segregation energy is a form's energy less that of the guest's lowest form in the perfect crystal, so a negative one means that the boundary binds it. Whether the guest would dissolve or precipitate isn't tested.", "known_errors": "In our tests on 6 cases in conducting compounds, twice the area moved the lowest segregation energy by 0.03 eV on average (3% of the mean size, and at most 0.05 eV), and the change in the work of separation by 0.02 eV on average (2% of the mean size, and at most 0.03 eV). Harder searches on other potentials found a form over 0.05 eV lower, in the bulk or at the boundary, in 1 of 20 random cases, and on the faces in 1 of 20. The wider cells were of NiAl, RuAl and TiN, the searches were in those, ZrN and TaN, and neither had a silicide or an antisite.", "lab_check": "Too few measurements could be compared to pass or fail our segregation energies in conducting compounds. Against the only one, a loosely measured free energy in NiAl, r²SCAN bound the guest too strongly, by 438% of the measured size.", "clean_boundary": {"method": "r²SCAN", "crystal": "CsCl type", "sigma": 9, "disorientation_deg": 38.94, "energy_J_m2": 1.198, "excess_volume_A": 0.5, "roomiest_hole_radius_A": 2.11, "roomiest_hole_radius_in_the_bulk_A": 1.6, "repeat_in_coincidence_cells": 1, "found_by": "A search of 5,180 trials on interatomic potentials, ranked by the learned PET-MAD, varied the grains' slide, the boundary's number of atoms and its repeat, at the crystal's composition. r²SCAN relaxed the lowest candidates, and this is the lowest of those that ended soundly, or the simplest that ties with it. Another form lies within 3% of its energy."}, "in_the_perfect_crystal": [{"form": "in place of Al", "r²SCAN": {"site_without_the_guest": {"neighbours": "8 Ni at a mean 2.48 Å and 6 Al at a mean 2.86 Å", "Voronoi_volume_A3": 11.7}, "guest_to_neighbours_A": {"Ni": [2.5, 2.5, 2.51, 2.51, 2.51, 2.51, 2.51, 2.51], "Al": [2.82, 2.82, 2.82, 2.82, 2.82, 2.82]}, "guest_Voronoi_volume_A3": 11.9, "largest_move_of_the_host_A": 0.04, "guest_Bader_charge_e": -0.11}}], "at_the_boundary": [{"form": "in place of Al, 2.3 Å from the plane", "such_places_per_nm2": 4.06, "r²SCAN": {"site_without_the_guest": {"neighbours": "7 Ni at a mean 2.50 Å and 6 Al at a mean 2.87 Å", "Voronoi_volume_A3": 12.8}, "guest_to_neighbours_A": {"Ni": [2.43, 2.46, 2.46, 2.52, 2.52, 2.56, 2.89], "Al": [2.48, 2.72, 2.72, 2.75, 3.01, 3.01]}, "guest_Voronoi_volume_A3": 12.7, "largest_move_of_the_host_A": 0.17, "guest_Bader_charge_e": -0.34, "segregation_energy_eV": -0.12}}, {"form": "in place of Al, 0.2 Å from the plane", "such_places_per_nm2": 4.06, "r²SCAN": {"site_without_the_guest": {"neighbours": "6 Ni at a mean 2.44 Å and 6 Al at a mean 2.83 Å", "Voronoi_volume_A3": 12.9}, "guest_to_neighbours_A": {"Ni": [2.37, 2.4, 2.4, 2.42, 2.6, 2.6], "Al": [2.48, 2.71, 2.78, 2.78, 2.87, 2.87]}, "guest_Voronoi_volume_A3": 12.6, "largest_move_of_the_host_A": 0.12, "guest_Bader_charge_e": -0.39, "segregation_energy_eV": -0.09}}, {"form": "in place of Al, 2.2 Å from the plane", "such_places_per_nm2": 4.06, "r²SCAN": {"site_without_the_guest": {"neighbours": "7 Ni at a mean 2.50 Å and 6 Al at a mean 2.87 Å", "Voronoi_volume_A3": 12.9}, "guest_to_neighbours_A": {"Ni": [2.44, 2.44, 2.49, 2.5, 2.55, 2.66, 3.03], "Al": [2.57, 2.71, 2.78, 2.78, 2.96, 2.97]}, "guest_Voronoi_volume_A3": 12.9, "largest_move_of_the_host_A": 0.12, "guest_Bader_charge_e": -0.21, "segregation_energy_eV": 0.0}}, {"form": "in place of Al, 3.0 Å from the plane (the tightest site)", "such_places_per_nm2": 4.06, "r²SCAN": {"site_without_the_guest": {"neighbours": "9 Ni at a mean 2.57 Å and 5 Al at a mean 2.89 Å", "Voronoi_volume_A3": 12.6}, "guest_to_neighbours_A": {"Ni": [2.52, 2.53, 2.53, 2.54, 2.6, 2.62, 2.64, 2.66, 2.66], "Al": [2.61, 2.72, 2.76, 3.0, 3.0]}, "guest_Voronoi_volume_A3": 12.5, "largest_move_of_the_host_A": 0.17, "guest_Bader_charge_e": -0.13, "segregation_energy_eV": 0.14}}, {"form": "in place of Al, 0.3 Å from the plane", "such_places_per_nm2": 4.06, "r²SCAN": {"site_without_the_guest": {"neighbours": "6 Ni at a mean 2.53 Å and 7 Al at a mean 2.92 Å", "Voronoi_volume_A3": 14.2}, "guest_to_neighbours_A": {"Ni": [2.48, 2.52, 2.55, 2.63, 2.63, 2.75], "Al": [2.72, 2.72, 2.8, 2.8, 2.85, 2.85, 2.96]}, "guest_Voronoi_volume_A3": 13.9, "largest_move_of_the_host_A": 0.13, "guest_Bader_charge_e": -0.25, "segregation_energy_eV": 0.17}}, {"form": "in place of Al, 0.3 Å from the plane (the roomiest site)", "such_places_per_nm2": 4.06, "r²SCAN": {"site_without_the_guest": {"neighbours": "6 Ni at a mean 2.53 Å and 7 Al at a mean 2.96 Å", "Voronoi_volume_A3": 14.5}, "guest_to_neighbours_A": {"Ni": [2.42, 2.45, 2.51, 2.56, 2.78, 2.8], "Al": [2.54, 2.8, 2.81, 2.96, 2.97, 3.09, 3.1]}, "guest_Voronoi_volume_A3": 14.4, "largest_move_of_the_host_A": 0.1, "guest_Bader_charge_e": -0.24, "segregation_energy_eV": 0.22}}], "lowest_form": {"segregation_energy_eV": {"r²SCAN": -0.12, "PBEsol": -0.1, "RPBE": -0.11}, "agreement": "The methods agree on the sign. In r²SCAN, PBEsol and RPBE the boundary binds the guest. They span 0.02 eV, or 17% of the largest."}, "cohesion": {"method": "The cell is parted at a weak cut, though not the weakest, by 13 Å of vacuum, with a dipole correction, and relaxed. The change in the work of separation is the guest's energy on the faces less that in its lowest form at the boundary (Rice and Wang's measure), so a positive one strengthens it and a negative one embrittles it. This is ideal brittle parting, with no plasticity, and it matters only as far as the guest gathers there. r²SCAN relaxed 6 of the potential's forms on the faces.", "lab_check": "Too few measurements could be compared to pass or fail our changes to cohesion in conducting compounds. r²SCAN had the right sign for 0 of 2 guests that mechanical tests find to strengthen NiAl's boundaries, or for 2 of 2 with the guest left where the cut finds it. No other compound was checked.", "with_the_guest_in_its_lowest_form_on_or_just_under_either_face": {"form": "in place of Al, in the outermost plane of a face that ends in Al", "r²SCAN": {"site_without_the_guest": {"neighbours": "4 Ni at a mean 2.47 Å and 3 Al at a mean 2.76 Å"}, "guest_to_neighbours_A": {"Ni": [2.35, 2.51, 2.51, 2.56], "Al": [2.65, 2.66, 2.7]}, "largest_move_of_the_host_A": 0.07, "guest_Bader_charge_e": -0.18, "change_in_work_function_eV": -0.02, "segregation_energy_eV": -0.17}, "change_in_work_of_separation_eV_per_guest": {"r²SCAN": -0.05, "PBEsol": 0.0, "RPBE": -0.2}, "at_this_coverage": {"r²SCAN": {"J_m2": -0.01, "percent_of_the_clean_work": -0.3}}, "agreement": "In RPBE it lowers the work of this parting, which may not be the easiest. In r²SCAN and PBEsol the value is within 0.05 eV of zero. They span 0.20 eV, or 100% of the largest."}, "with_the_guest_left_where_that_cut_finds_it": "the same form"}, "structure": {"about": "The lowest form at the boundary, relaxed in r²SCAN, in Å, from the guest outwards. The boundary is normal to z.", "cell": [[6.075, 6.075, 0.0], [-6.075, 6.075, 0.0], [0.0, 0.0, 27.729]], "atoms": "Cu 0.00 0.00 0.00; Ni 0.00 0.73 2.31; Ni 2.05 -1.06 -0.86; Ni -2.05 -1.06 -0.86; Al 0.00 -0.83 -2.34; Ni -2.08 1.33 0.52; Ni 2.08 1.33 0.52; Ni 0.00 -2.15 1.39; Al 1.98 -0.73 1.72; Al -1.98 -0.73 1.72; Al 0.00 2.70 0.49; Ni 0.00 -2.72 -0.97; Al 2.00 1.19 -1.90; Al -2.01 1.19 -1.90; Al 2.02 -3.31 0.50; Al -2.02 -3.31 0.50; Al 0.00 -1.37 3.70; Ni 0.00 1.12 -3.80; Al 2.03 2.00 2.80; Al -2.03 2.00 2.80; Ni 2.01 3.38 -0.97; Ni -2.01 3.38 -0.97; Al 4.06 -0.07 0.04; Al -4.06 -0.07 0.04; Al 0.00 3.22 -2.52; Ni 2.01 -0.49 -3.60; Ni -2.01 -0.49 -3.60; Al 2.01 -2.85 -2.52; Al -2.01 -2.85 -2.52; Ni 0.00 3.34 3.18; Ni 2.02 -0.03 4.15; Ni -2.03 -0.03 4.15; Ni 2.02 -2.72 3.18; Ni 2.04 3.93 1.40; Ni -2.04 3.93 1.40; Ni -2.02 -2.72 3.18; Ni 4.05 0.68 2.29; Ni -4.05 0.69 2.29; Ni 0.00 -4.79 0.49; Al 4.05 -0.91 -2.47; Al -4.05 -0.91 -2.47; Al 0.00 1.33 4.67; Al 0.00 -4.08 2.78; Ni 0.00 5.04 -0.89; Al 0.00 -4.89 -1.94; Al 0.00 -1.09 -5.17; Al 2.02 2.22 -4.44; Al -2.03 2.22 -4.44; Al 0.00 5.31 1.75; Al 4.04 -1.37 3.70; Al -4.05 -1.37 3.70; Ni 4.05 1.12 -3.80; Ni -4.05 1.12 -3.80; Al 0.00 -3.87 -4.46; Ni -2.03 -2.55 -5.00; Ni 2.03 -2.55 -5.00; Ni 0.00 3.52 -5.01; Ni 0.00 -0.71 6.11; Ni 2.03 2.68 5.16; Ni -2.03 2.68 5.16; Ni 0.00 -3.40 5.15; Ni 2.02 0.17 -5.92; Ni -2.02 0.17 -5.92; Al 2.02 -2.06 5.59; Al -2.03 -2.06 5.59; Al 4.05 1.33 4.66; Al -4.05 1.33 4.66; Al 0.00 1.53 -6.31; Ni 0.00 5.59 -3.63; Al 4.05 -1.08 -5.21; Al -4.05 -1.08 -5.21; Al 2.02 0.64 6.54; Al -2.03 0.64 6.54; Al 0.00 4.01 5.59; Ni 0.00 1.96 7.06; Ni 0.00 6.04 4.15; Ni 4.05 -0.71 6.11; Ni -4.05 -0.71 6.11; Ni 0.00 -3.12 -6.79; Al 4.05 1.53 -6.32; Al -4.05 1.53 -6.32; Ni 2.02 2.95 -6.79; Ni -2.02 2.95 -6.79; Ni 0.00 -0.46 -7.72; Al 2.03 -1.81 -7.31; Al -2.03 -1.81 -7.31; Al 0.00 -2.70 7.53; Ni 2.02 -1.35 7.91; Ni -2.03 -1.35 7.91; Ni 4.05 1.96 7.05; Ni -4.05 1.96 7.05; Ni 0.00 -5.90 -5.94; Al 0.00 4.27 -7.31; Al 2.02 3.37 7.53; Al -2.03 3.37 7.53; Al 0.00 -5.43 6.54; Al 2.02 0.90 -8.25; Al -2.02 0.90 -8.25; Al 0.00 -0.09 8.64; Ni 4.05 -0.46 -7.73; Ni -4.05 -0.46 -7.73; Ni 0.00 2.23 -8.70; Ni 2.02 1.38 8.85; Ni -2.03 1.38 8.85; Ni 0.00 4.73 7.91; Al 0.00 -2.48 -9.18; Al 4.05 -0.09 8.64; Al -4.05 -0.09 8.64; Ni 2.03 -3.84 -8.70; Ni -2.03 -3.84 -8.70; Al 0.00 -5.17 -8.26; Al 0.00 2.69 9.40; Ni 2.03 -1.13 -9.68; Ni -2.03 -1.13 -9.68; Ni 0.00 -4.70 8.85; Al 2.02 3.59 -9.18; Al -2.02 3.59 -9.18; Al 0.00 0.21 -10.14; Al 2.02 -3.39 9.40; Al -2.03 -3.39 9.40; Ni 0.00 -2.30 10.06; Ni -2.02 -0.70 10.23; Ni 2.03 -0.70 10.23; Ni 0.00 4.95 -9.69; Al 4.05 0.21 -10.14; Al -4.05 0.21 -10.14; Ni -2.02 3.77 10.06; Ni 2.03 3.77 10.06; Ni 2.02 1.57 -10.66; Ni -2.03 1.57 -10.66; Al 0.00 -0.26 11.38; Al 0.00 2.93 -11.06; Ni 0.00 5.38 10.23; Ni 0.00 -4.50 -10.66; Al -2.02 1.68 11.34; Al 2.03 1.68 11.34; Al -2.03 -3.15 -11.06; Al 2.03 -3.15 -11.06; Ni 0.00 -1.86 -11.57; Al -4.05 -0.26 11.38; Al 4.05 -0.26 11.38; Al 0.00 -4.40 11.34; Al 2.02 -0.41 -12.09; Al -2.03 -0.41 -12.09; Al -2.02 -2.37 11.93; Al 2.03 -2.37 11.93; Ni 4.05 -1.86 -11.57; Ni -4.05 -1.86 -11.57; Ni 0.00 0.99 -12.44; Al 0.00 3.70 11.93; Ni 0.00 1.52 12.90; Ni 4.05 1.00 -12.44; Ni -4.05 1.00 -12.44; Ni -2.02 -0.15 12.97; Ni 2.03 -0.15 12.97; Al 0.00 5.67 -12.09; Ni -4.05 1.52 12.90; Ni 4.05 1.52 12.90; Al 2.02 2.14 -13.36; Al -2.03 2.14 -13.36; Ni 2.02 -2.46 -13.36; Ni -2.03 -2.46 -13.36; Ni 0.00 3.61 -13.36; Al 0.00 -1.08 -13.82; Al 0.00 -3.93 -13.36; Ni 0.00 5.93 12.97; Al 4.05 -1.08 -13.82; Al -4.05 -1.08 -13.82"}, "run_times": ["relaxations with the learned potential PET-MAD, which propose the guest's sites, 3 runs (128 to 168 atoms): 65 to 150 s each on 16 vCPUs (AMD EPYC, Intel Xeon).", "r²SCAN relaxation, 10 runs (128 to 168 atoms): 86 to 734 s each on 8 vCPUs (AMD EPYC, Intel Xeon).", "r²SCAN single point, with a search for lower electronic states, in the DFT code, 2 runs (128 atoms): 30 to 33 s each on one H200.", "PBEsol stresses of the perfect crystal, for its lattice, in the DFT code (2 atoms): 5 s on 16 vCPUs (AMD EPYC).", "PBEsol single point, with a search for lower electronic states, in the DFT code, 3 runs (128 to 168 atoms): 20 to 27 s each on one H200.", "PBEsol single point, with a search for lower electronic states, in the DFT code, 2 runs (128 to 168 atoms): 56 to 331 s each on 16 vCPUs (AMD EPYC).", "RPBE stresses of the perfect crystal, for its lattice, in the DFT code (2 atoms): 7 s on 16 vCPUs (AMD EPYC).", "RPBE single point, with a search for lower electronic states, in the DFT code, 2 runs (128 to 168 atoms): 21 to 24 s each on one H200.", "RPBE single point, with a search for lower electronic states, in the DFT code, 2 runs (128 to 168 atoms): 88 to 428 s each on 16 vCPUs (AMD EPYC, Intel Xeon).", "r²SCAN single point, with a search for lower electronic states, in the DFT code, 7 runs (168 atoms): 582 to 1,289 s each on 16 vCPUs (AMD EPYC, Intel Xeon).", "r²SCAN relaxation (168 atoms): 17 s on one H200.", "r²SCAN relaxation, 7 runs (168 atoms): 196 to 1,069 s each on 16 vCPUs (AMD EPYC, Intel Xeon).", "r²SCAN single point, with a search for lower electronic states, in the DFT code, 3 runs (168 atoms): 73 to 97 s each on one H100.", "PBEsol single point, with a search for lower electronic states, in the DFT code (168 atoms): 30 s on one H100.", "RPBE single point, with a search for lower electronic states, in the DFT code, 2 runs (168 atoms): 28 to 30 s each on one H100."]}